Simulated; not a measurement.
{"formula": "Mg2CoRuP2", "space_group": "Ibam", "property": "orbital make-up of the electronic states", "method": {"name": "r²SCAN, with Löwdin's projections of the states", "program": "our DFT code", "known_error": "In our tests on 61 crystals, our DFT code and VASP agreed within 0.05 eV on a centre and 1 point on a share nine times in ten, but another choice of orbitals often changes a share by 10 to 60% of itself, and typically moves a centre by 0.1 eV, or by 0.3 for an early metal's d and 0.7 for a metal's p."}, "notes": ["Our DFT code projects the states on free atoms' orbitals, made orthogonal by Löwdin's method, and our own script averages over energy, so counts and shares are approximate.", "A shell's centre is the mean energy of the middle 80% of its filled states, over all its element's atoms, and its marks are the means around their 10% and 90% points. Its count includes its share of the bonds, so a formally empty shell has one too.", "Energies are from the Fermi level, and states are counted down to −12 eV, or −17 for P 3p. A shell may have gaps between its marks, so its centre is a mean and needn't be a level. Weight in a distant band can pull a mark far out, and the centre too.", "Densities of states are of both spins, and are converged to about 5%, except beside narrow peaks and in dips. Those at the Fermi level are averaged over about 0.1 eV, so beside a steep edge they take in its tail.", "The rest of the states lies in shells that aren't named, such as most elements' outer s, or in no orbital, as between the atoms. Most metals' empty p shells aren't projected on, so their neighbours' counts and shares take in part of that weight.", "The remaining notes are on the crystal's structure and ground state.", "r²SCAN puts the magnetic metals Cr, Fe and Co too low in energy beside many of their compounds, so one that has been made can seem unstable, most of all where that element is among its competing phases.", "r²SCAN can give a metal moments that are too large, or that the real one lacks, and can choose the wrong order."], "caution": "The crystal's structure or ground state is in some doubt; see the notes after the results.", "structure": {"cell": {"a": 5.448, "b": 11.648, "c": 5.57}, "sites": [["Mg", "8j", 0.2427, 0.1661, 0], ["Co", "4a", 0, 0, 0.25], ["Ru", "4b", 0.5, 0, 0.25], ["P", "8j", 0.2373, 0.891, 0]], "relaxed_in": "r²SCAN", "starting_structure": "a calculated one from the Alexandria database"}, "values": {"filled_shells": {"Co 3d": {"electrons_per_atom": 8.0, "centre_eV": -2.22, "lower_mark_eV": -4.7, "upper_mark_eV": -0.8}, "Ru 4d": {"electrons_per_atom": 7.6, "centre_eV": -3.19, "lower_mark_eV": -6.2, "upper_mark_eV": -0.9}, "P 3p": {"electrons_per_atom": 4.1, "centre_eV": -4.94, "lower_mark_eV": -6.9, "upper_mark_eV": -1.8}}, "states_at_the_fermi_level_per_eV_per_atom": 0.48, "mean_states_per_eV_per_atom_in_ranges_from_the_fermi_level": {"−1.5 to 0 eV": 0.58, "−0.3 to 0 eV": 0.49, "0 to 0.3 eV": 0.39, "0 to 1.5 eV": 0.46}, "shares_at_the_fermi_level_percent": {"Ru 4d": 27, "P 3p": 23, "Co 3d": 21, "the rest": 29}, "states_at_the_fermi_level_per_eV_per_atom_of_its_element": {"Co 3d": 0.61, "Ru 4d": 0.77, "P 3p": 0.34}}, "ground_state": {"method": "r²SCAN", "program": "our DFT code", "energy_above_hull_meV_per_atom": 81, "magnetic_order": "antiferromagnetic", "kind_of_order_is_decided_in_this_method": false}, "notes_on_the_results": {"notes": ["Within 1.5 eV of the Fermi level the density of states, per eV and atom and averaged over about 0.1 eV, is highest (1.12) at −1.45 eV. It stays above half of that from −2.53 to −1.23 eV, which reaches beyond those 1.5 eV. Within 1.5 eV of the Fermi level it is lowest (0.38) at +0.15 eV.", "The remaining notes are on the crystal's structure and ground state.", "The magnetic order is undecided, since the lowest states are too close to rank with confidence."]}, "run_times": {"this_property": ["Our DFT code, r²SCAN single point with density of states (24 atoms, 147 k-points, 864-point k-mesh for the density of states, spin-polarised): 1.9 min on 16 vCPUs (AMD EPYC)."]}}